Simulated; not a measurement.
{"formula": "Cs3CoBr5", "space_group": "I4/mcm", "property": "lattice thermal conductivity", "of": {"temperature_K": 600}, "method": {"name": "the phonons' Boltzmann equation with three-phonon, four-phonon and isotope scattering but none by spins, and wave-like tunnelling between branches, on forces from r²SCAN+U+rVV10", "program": "The DFT code, phono3py 4.13 and FourPhonon 1.3, with our own scripts for the force constants", "known_error": "In our tests near 300 K, some in PBEsol, crystals that were too anharmonic for this method or had imaginary modes came out at 0.3 to 4 times the measured value."}, "notes": ["The forces are those of the ferromagnetic state that was calculated, at 0 K. Heat that the spins carry is left out, and so is their scattering of phonons. That scattering would lower the lattice's part, above all where the spins are disordered. In our test at 300 K, MnF₂, MnO and MnTe, and NiO and Fe₂O₃ with a U, came out at 0.7 to 1.4 times their measured conductivities, but Cr₂O₃ at 3.4 times.", "An element's sites are numbered in the order in which the structure lists them.", "Wavevectors q are in the reciprocal axes of the conventional cell.", "The remaining notes are on the crystal's structure and ground state.", "In our tests on five chlorides and bromides, the gap in r²SCAN with a U was up to 1.5 eV too narrow.", "r²SCAN+U+rVV10 can choose the wrong magnetic order, or give one to a crystal that really has none."], "caution": "Some of these results are doubtful; see the notes after them.", "values": {"conductivity_W_per_m_K": null}, "structure": {"cell": {"a": 9.471, "c": 15.133}, "sites": [["Cs", "4a", 0, 0, 0.25], ["Cs", "8h", 0.1577, 0.6577, 0], ["Co", "4b", 0, 0.5, 0.25], ["Br", "4c", 0, 0, 0], ["Br", "16l", 0.1453, 0.6453, 0.3437]], "relaxed_in": "r²SCAN+U+rVV10 (U = 2.3 eV on Co)", "starting_structure": "a measured one from the Crystallography Open Database"}, "ground_state": {"method": "r²SCAN+U+rVV10", "program": "dft", "energy_above_hull_meV_per_atom": 0, "magnetic_order": "ferromagnetic", "kind_of_order_is_decided_in_this_method": false}, "notes_on_the_results": {"notes": ["The conductivity isn't settled, since in displacements as large as thermal motion's at 600 K the cubic forces are 42.6% of the harmonic ones, and we trust force constants of the lattice at rest only up to 30%. The fitted force constants give no imaginary phonon.", "Its phonons' widths are on average 20.9% of their frequencies, counting none as over 100%, where we trust this perturbation theory only up to 8%. Without four-phonon scattering, whose calculated rates are unsure once they are so high, the mean width would be 8.8%. The solution itself came to 0.21 W/(m K), as a mean over directions. That and the figures below may be far off, and count as no values. In our tests, crystals that were too anharmonic mostly came out at 0.4 to 0.9 times their measured conductivities, but CuI at 4 times. The force constants were fitted to the forces in 66 randomly displaced supercells, with Born charges found by perturbation theory with PBEsol+U, on the crystal as relaxed in that, with a U of 3.32 eV on Co.", "By direction, the solution came to 0.20 W/(m K) in the plane of a and b, and 0.24 along c.", "The heat capacity is 1.09 MJ/(m³ K). In displacements as large as classical thermal motion's, the cubic forces are 43% of the harmonic ones. The strongest bonds set that figure, which says little of a loosely held atom. Over all the modes, most of which carry little heat, the phonons' widths are on average 20.9% of their frequencies, and would be 8.8% without four-phonon scattering. Four-phonon collisions make 29% of the scattering of those that carry the heat.", "Half of the heat is carried by phonons below 21 cm⁻¹, and nine tenths below 58, in a spectrum that reaches 256 and whose widest gap runs from 103 to 179. Half is carried by free paths of over 2.3 nm, in modes that hold 0.98% of the heat capacity. Half is carried by phonons that are faster than 1.4 km/s, and half by those that live longer than 1.7 ps. These medians follow whichever modes still carry the heat, so more scattering can raise them.", "By frequency, in steps of 10 cm⁻¹ from zero, the shares of the heat are 11, 35, 26, 11, 4, 4, 4 and 2%, with 3% above 80. By branch, counted from the lowest at each wavevector, the first 6 carry 24, 25, 21, 5, 3 and 3%, and the other 48 together 19%.", "These are the 8 modes with the largest shares of the heat on this mesh of 490 wavevectors, each with its number of equivalent wavevectors, its frequency, speed and lifetime, and their joint share: branch 3 at q = (1/7, 0, 1/5), ×8, 17 cm⁻¹, 2.5 km/s, 3.0 ps, 3.6%; branch 3 at q = (1/7, 0, 0), ×4, 11 cm⁻¹, 2.2 km/s, 6.1 ps, 3.6%; branch 2 at q = (1/7, 0, 0), ×4, 9 cm⁻¹, 1.7 km/s, 9.2 ps, 3.1%; branch 2 at q = (1/7, 0, 1/5), ×8, 10 cm⁻¹, 1.5 km/s, 6.6 ps, 2.9%; branch 1 at q = (1/7, 0, 0), ×4, 7 cm⁻¹, 1.4 km/s, 11 ps, 2.7%; branch 3 at q = (0, 0, 1/5), ×2, 10 cm⁻¹, 2.3 km/s, 8.5 ps, 2.2%; branch 3 at q = (1/7, 1/7, 0), ×4, 17 cm⁻¹, 2.3 km/s, 3.6 ps, 1.9%; branch 3 at q = (1/7, 1/7, 1/5), ×8, 22 cm⁻¹, 2.5 km/s, 1.8 ps, 1.9%. The modes nearest Γ also stand for the longer waves that the mesh misses, so their shares, and those of the lowest frequencies, depend on the mesh. The four-phonon rates are sampled at random, so the lifetime and share of a mode that is scattered mostly that way can be far off.", "It would be 26% higher without four-phonon scattering, the same with one isotope of each element, and the same by relaxation times. Tunnelling between modes gives 62% of it, or 0.13 W/(m K), which is left out of the shares of the heat above. Our own correction for the longest sound waves, which phono3py's mesh samples poorly, gives 5% of the conductivity. In grains of 100 nm, whose walls scatter every phonon, it is 0.21 W/(m K), or 100% as much. That includes 0.13 W/(m K) of tunnelling, which was calculated again with the walls' scattering added to the modes' widths. Of the heat in those grains, tunnelling aside, half is carried below 22 cm⁻¹ and nine tenths below 59, and the lowest three branches carry 68%. With tunnelling, the conductivity within such a grain is 0.20 W/(m K) along a, 0.20 along b and 0.23 along c. Tunnelling isn't calculated again for the mean values without four-phonon scattering and with one isotope of each element, but is held at 0.13 W/(m K).", "By the fitted force constants, the lowest optical mode at Γ is 23 cm⁻¹, with 53% of its kinetic energy on Br (53% on Br2), 35% on Cs (35% on Cs2) and 12% on Co; and the lowest mode of the waves that double the cell, at q = (1/2, 1/2, 0), is 19 cm⁻¹, with 57% of its kinetic energy on Br (50% on Br2), 32% on Cs (32% on Cs2) and 11% on Co. Under 40 cm⁻¹ the fit can be off by tens of cm⁻¹, and can hide a weak instability. A mode can be low because its atoms are heavy, so these shares needn't show which atom is held most loosely.", "At 600 K its phonons are strongly damped. Heat then also shifts their frequencies, which is left out, and can change the value by a third or more.", "A separate calculation of its harmonic spectrum, by frozen waves, found no imaginary mode at its own wavevectors.", "The remaining notes are on the crystal's structure and ground state.", "The magnetic order is undecided, since the lowest states are too close to rank with confidence.", "The gap depends on the order: in r²SCAN+U+rVV10 and on the same k-points, another state, with opposed spins and no net moment, has a gap that is 0.08 eV wider."]}, "run_times": {"this_property": ["Drawing of randomly displaced supercells: 1 s on 4 vCPUs (AMD EPYC).", "r²SCAN+U+rVV10 single point, 70 runs (spin-polarised): from 24 s (72 atoms, 1 k-point) to 1.8 min (90 atoms, 4 k-points) on 16 vCPUs (AMD EPYC), summing to 58 min.", "PBEsol+U single point, 4 runs (18 atoms, spin-polarised): from 10 s (2×2×2 k-mesh, light settings) to 14 s (16 k-points) on 4 vCPUs (AMD EPYC), summing to 48 s.", "PBEsol+U search for the lowest filling of the orbitals, 2 runs (18 atoms, 9 k-points, spin-polarised, light settings): 10 to 46 s each on 4 vCPUs (AMD EPYC).", "PBEsol+U relaxation (18 atoms, 16 k-points, spin-polarised, 5 steps): 28 s on 4 vCPUs (AMD EPYC).", "PBEsol+U relaxation (18 atoms, 75 k-points, spin-polarised, 2 steps): 16 s on 16 vCPUs (AMD EPYC).", "PBEsol+U single point with band energies, 3 runs (18 atoms, 75 k-points, spin-polarised): from 18 s (bands at 12 k-points) to 25 s (bands at 33 k-points) on 16 vCPUs (AMD EPYC), summing to 64 s.", "PBEsol+U DFPT permittivity and Born charges with their ground state (18 atoms, 3×3×3 k-mesh, further k-points of its own for the field's response, spin-polarised): 59 s on 16 vCPUs (AMD EPYC).", "phono3py and FourPhonon, phonon Boltzmann transport with three-phonon scattering and randomly sampled four-phonon processes, after a fit of force constants to given forces (18 atoms, 490 three-phonon q-points): 4.0 min on 16 vCPUs (AMD EPYC).", "Together these used 17 vCPU-hours."]}}